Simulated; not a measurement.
{"formula": "Pt4Cu3Ga", "space_group": "I4/mmm", "property": "electric field gradients and quadrupole couplings", "method": {"name": "r²SCAN", "program": "dft", "known_error": "These runs use's own PAW data, which differ from the ground state's."}, "notes": ["The gradients are for atoms at rest. Vzz is the tensor's principal value of largest size. A coupling is the size of eQVzz/h, for the isotope's tabulated quadrupole moment Q (Stone, IAEA, INDC(NDS)-0833, 2021). A site's number counts its element's sites in the structure's order.", "Spin–orbit coupling is left out, which can move the gradients at and beside Pt. In our tests it moved some heavy elements' by next to nothing, and Bi's in Bi₂Se₃ by over half.", "We haven't compared a gradient at Pt with measurement, so the known error doesn't cover it."], "caution": "Some of these results are doubtful; see the notes after them.", "structure": {"cell": {"a": 3.981, "c": 13.802}, "sites": [["Pt", "8g", 0, 0.5, 0.1244], ["Cu", "2a", 0, 0, 0], ["Cu", "4e", 0, 0, 0.2493], ["Ga", "2b", 0, 0, 0.5]], "relaxed_in": "r²SCAN", "starting_structure": "a guess, made by putting other elements into another crystal's structure, and relaxing or resizing it with learned potentials"}, "values": {"sites": {"Pt": {"Vzz_1e21_V_per_m2": -11.1, "asymmetry": 0.97}, "Cu1": {"Vzz_1e21_V_per_m2": -2.15, "asymmetry": 0.0, "isotope": "63Cu", "quadrupole_coupling_size_MHz": 11.4, "highest_NQR_line_MHz": 5.71}, "Cu2": {"Vzz_1e21_V_per_m2": 0.08, "asymmetry": 0.0, "isotope": "63Cu", "quadrupole_coupling_size_MHz": 0.411, "highest_NQR_line_MHz": 0.206}, "Ga": {"Vzz_1e21_V_per_m2": -2.31, "asymmetry": 0.0, "isotope": "69Ga", "quadrupole_coupling_size_MHz": 9.56, "highest_NQR_line_MHz": 4.78}}}, "ground_state": {"method": "r²SCAN", "program": "dft", "energy_above_hull_meV_per_atom": 0, "magnetic_order": "none"}, "notes_on_the_results": {"notes": ["By Löwdin's projections in the DFT code, Pt's d orbitals hold 9.14 electrons, and dxy + dx²−y² − (dxz + dyz)/2 − dz² is +0.01, with z along the axis of Vzz. These counts move charge from anions to cations, so they compare only between sites with like neighbours, and to about 0.03 electron. A positive imbalance makes Vzz more positive, but uneven p orbitals, which aren't counted, often outweigh it.", "The gradient at Pt is what is left of large parts that cancel.", "At Cu1, Cu2 and Ga, a coarser mesh of k-points may change the gradient by up to a quarter, or by 0.04 × 10²¹ V/m² where it is small.", "Where the asymmetry is near 1, Vzz's sign and axis say little.", "The remaining notes are on the crystal's structure and ground state.", "Learned potentials relaxed some other structures of this formula and put them higher, and DFT didn't calculate them, so one may still be lower."]}, "run_times": {"this_property": ["r²SCAN single point with electric field gradients (8 atoms, 3,888 k-points): 87 s on 4 vCPUs (Intel Xeon).", "r²SCAN single point with electric field gradients on a coarser k-mesh as a check (8 atoms, 1,728 k-points): 43 s on 4 vCPUs (Intel Xeon).", "r²SCAN single point (8 atoms, 800 k-points): 23 s on 4 vCPUs (AMD EPYC).", "Together these used 10 vCPU-minutes."]}}